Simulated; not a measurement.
{"formula": "RbYSnCl6", "space_group": "P312", "property": "orbital make-up of the electronic states", "method": {"name": "r²SCAN+rVV10, with Löwdin's projections of the states", "program": "our DFT code", "known_error": "In our tests on 61 crystals, our DFT code and VASP agreed within 0.05 eV on a centre and 1 point on a share nine times in ten, but another choice of orbitals often changes a share by 10 to 60% of itself, and typically moves a centre by 0.1 eV, or by 0.3 for an early metal's d and 0.7 for a metal's p."}, "notes": ["Our DFT code projects the states on free atoms' orbitals, made orthogonal by Löwdin's method, and our own script averages over energy, so counts and shares are approximate.", "A shell's centre is the mean energy of the middle 80% of its filled states, over all its element's atoms, and its marks are the means around their 10% and 90% points. Its count includes its share of the bonds, so a formally empty shell has one too.", "Energies are from the valence-band top, and states are counted down to −17 eV. A shell may have gaps between its marks, so its centre is a mean and needn't be a level. Weight in a distant band can pull a mark far out, and the centre too.", "The shares of the highest filled and the lowest empty state are means over any states that are degenerate with them. Those within 0.3 eV can differ, since a flatter band nearby can outweigh that state.", "The rest of the states lies in shells that aren't named, such as most elements' outer s, or in no orbital, as between the atoms. Most metals' empty p shells aren't projected on, so their neighbours' counts and shares take in part of that weight.", "The d shell of Y is wide enough to take in part of the neighbours' states, so its weight in the filled states can be too high.", "These states are calculated without spin–orbit coupling, which would split Rb 4p and Sn 5p.", "The remaining notes are on the crystal's structure and ground state.", "The gap of a halide in r²SCAN+rVV10 is typically 25 to 35% too narrow, by our tests.", "With spin–orbit coupling a gap in r²SCAN+rVV10 is usually too narrow, so it needn't be nearer the real one than the gap without."], "values": {"filled_shells": {"Rb 4p": {"electrons_per_atom": 6.0, "centre_eV": -9.46, "lower_mark_eV": -9.5, "upper_mark_eV": -9.4}, "Y 4d": {"electrons_per_atom": 1.6, "centre_eV": null, "lower_mark_eV": null, "upper_mark_eV": -1.8}, "Sn 5s": {"electrons_per_atom": 2.0, "centre_eV": -4.19, "lower_mark_eV": -6.9, "upper_mark_eV": -0.1}, "Sn 5p": {"electrons_per_atom": 1.3, "centre_eV": null, "lower_mark_eV": null, "upper_mark_eV": -2.6}, "Cl 3p": {"electrons_per_atom": 5.5, "centre_eV": -2.41, "lower_mark_eV": -3.4, "upper_mark_eV": -1.5}}, "shares_within_0.3_eV_of_the_valence_band_top_percent": {"Cl 3p": 61, "Sn 5s": 34, "Y 4d": 3, "the rest": 2}, "shares_within_0.3_eV_of_the_conduction_band_bottom_percent": {"Sn 5p": 45, "Y 4d": 37, "Cl 3p": 9, "the rest": 10}, "shares_of_the_highest_filled_state_percent": {"Cl 3p": 62, "Sn 5s": 34, "Y 4d": 3, "the rest": 1}, "shares_of_the_lowest_empty_state_percent": {"Sn 5p": 65, "Cl 3p": 14, "the rest": 21}}, "structure": {"cell": {"a": 7.216, "c": 6.638}, "sites": [["Rb", "1a", 0, 0, 0], ["Y", "1d", "1/3", "2/3", 0.5], ["Sn", "1f", "2/3", "1/3", 0.5], ["Cl", "6l", 0.0198, 0.3829, 0.2711]], "relaxed_in": "r²SCAN+rVV10", "starting_structure": "a calculated one from the Alexandria database"}, "ground_state": {"method": "r²SCAN+rVV10", "program": "our DFT code", "energy_above_hull_meV_per_atom": 53, "magnetic_order": "none"}, "notes_on_the_results": {"notes": ["Part of Y 4d lies far down, among the s bands, which pull its lower mark down to −14.6 eV, and can pull its centre too, which comes out at −4.43 eV, so neither is given as a value.", "Part of Sn 5p lies far down, among the s bands, which pull its lower mark down to −14.6 eV, and can pull its centre too, which comes out at −4.86 eV, so neither is given as a value.", "The highest energy at which Rb 4p holds most of the states is −9.43 eV, and the next band begins 3.25 eV above that."]}, "run_times": {"this_property": ["Our DFT code, r²SCAN+rVV10 single point with density of states (9 atoms, 4×4×4 k-mesh, 9×9×9 k-mesh for the density of states): 12 s on 16 vCPUs (AMD EPYC)."]}}